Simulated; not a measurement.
{"formula": "V3O5F", "space_group": "P2_1", "property": "Bader charges", "method": {"name": "r²SCAN+U (U = 1 eV on V), with Bader's analysis of the density", "program": "our DFT code", "known_error": "In our tests on over 100 crystals, our DFT code's and VASP's mean charges of an element differed by 0.01 e in the median, and by about 0.3 e at most, in perchlorates, where our DFT code's match a calculation with all the electrons."}, "notes": ["Sites are numbered by element in the order of the structure's list, and are given only where an element's atoms differ by 0.05 e or more.", "A Bader charge is not an oxidation state: in a salt it's usually smaller, and in an alloy it also counts how the atoms share the space.", "Our own script averages the atoms' charges, and gives any maximum of the density on a bond between two like atoms of a non-metal or metalloid to those atoms.", "Electrons between the atoms, as in an electride, count as an atom's unless the density has a maximum there.", "The remaining notes are on the crystal's structure and ground state.", "r²SCAN+U can choose the wrong magnetic order, or give one to a crystal that really has none."], "caution": "The crystal's structure or ground state is in some doubt; see the notes after the results.", "structure": {"cell": {"a": 5.436, "b": 4.513, "c": 7.51, "beta": 92.79}, "sites": [["V", "2a", 0.0704, 0, 0.3377], ["V", "2a", 0.2502, 0.4624, 0.9794], ["V", "2a", 0.4133, 0.9526, 0.6612], ["O", "2a", 0.0539, 0.1648, 0.1048], ["O", "2a", 0.1142, 0.7556, 0.56], ["O", "2a", 0.2074, 0.2638, 0.7669], ["O", "2a", 0.3815, 0.1428, 0.4284], ["O", "2a", 0.4498, 0.7556, 0.9098], ["F", "2a", 0.277, 0.6584, 0.2325]], "relaxed_in": "r²SCAN+U (U = 1 eV on V)", "starting_structure": "a calculated one from the Materials Project"}, "values": {"mean_charges_e": {"V": 2.16, "O": -1.14, "F": -0.78}, "charges_of_unlike_sites_e": {"V1": 2.2, "V2": 2.22, "V3": 2.04, "O1": -1.15, "O2": -1.1, "O3": -1.14, "O4": -1.17, "O5": -1.13}, "mean_basin_volumes_Å3": {"V": 7.3, "O": 11.8, "F": 11.0}}, "ground_state": {"method": "r²SCAN+U", "program": "our DFT code", "energy_above_hull_meV_per_atom": 11, "magnetic_order": "ferromagnetic"}, "notes_on_the_results": {"notes": ["The remaining notes are on the crystal's structure and ground state.", "The crystal lies 11 meV per atom above another structure of this formula, one from the Materials Project in space group Pmn2_1.", "The crystal comes out as a metal with its U, which suits insulators: a U favours moments, and an order of charges or orbitals that would open a gap can be missed."]}, "run_times": {"this_property": ["Our DFT code, r²SCAN+U single point with Bader charges (18 atoms, 480 k-points, spin-polarised): 1.8 min on 16 vCPUs (AMD EPYC)."]}}